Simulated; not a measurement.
{"formula": "AlVO4", "space_group": "Pnc2", "property": "band gap", "method": {"name": "HSE06, without phonons or spin–orbit coupling, but for the values that name the coupling", "program": "dft", "known_error": "In our tests on 25 oxides of early transition metals to which it gave 2 to 4 eV, HSE06 missed the measured gap, mostly an edge of absorption, by 0.4 eV on average, and was usually too wide."}, "notes": ["HSE06's band edges were sought on its k-mesh, at points where the ground state's bands lie at or near their edges, and where its own levels pointed to a narrower gap. So a place that symmetry doesn't fix is usually taken from those bands, and is only rough.", "Coordinates of k are in the reciprocal axes of the conventional cell."], "caution": "The crystal's structure or ground state is in some doubt; see the notes after the results.", "values": {"band_gap_eV": 3.26, "gap_type": "indirect", "valence_top_at": "Γ", "conduction_bottom_at": "near k = (0.2, 0.5, 0.5)", "least_direct_gap_eV": 3.31, "least_direct_gap_at": "Γ", "band_gap_with_spin_orbit_eV": 3.25}, "structure": {"cell": {"a": 4.669, "b": 4.343, "c": 5.448}, "sites": [["Al", "2a", 0, 0, 0], ["V", "2b", 0.5, 0, 0.3435], ["O", "4c", 0.178, 0.2236, 0.2689], ["O", "4c", 0.3316, 0.7368, 0.5299]], "relaxed_in": "r²SCAN", "starting_structure": "a guess, made by putting other elements into a known structure and scaling its cell"}, "ground_state": {"method": "r²SCAN", "program": "dft", "energy_above_hull_meV_per_atom": 60, "band_gap_eV": 2.13, "magnetic_order": "none"}, "notes_on_the_results": {"notes": ["The gap with spin–orbit coupling is HSE06's, less the 0.01 eV that the coupling takes from the gap in r²SCAN on this structure.", "The remaining notes are on the crystal's structure and ground state.", "The crystal lies 60 meV per atom above another structure of this formula, one from the Materials Project in space group P-1."]}, "run_times": {"this_property": ["HSE06 single point with band energies (12 atoms, 108 k-points, bands at 6 k-points): 23 s on 16 vCPUs (AMD EPYC).", "r²SCAN+SOC single point with band energies (12 atoms, 96 k-points, with a search for the band edges over many further k-points): 15 s on 16 vCPUs (AMD EPYC).", "Together these used 10 vCPU-minutes.", "Of these, the runs added for a study of the band edges with spin–orbit coupling (methods run: r²SCAN+SOC) used 4.0 vCPU-minutes.", "A calculation may also rest on runs that weren't added for it."]}}